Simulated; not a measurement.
{"formula": "Hf4InSnC2", "space_group": "P-6m2", "property": "relaxed structure and formation energy", "method": {"name": "r²SCAN", "program": "dft", "known_error": "On alloys and other crystals with few anions or none in our tests, it missed measured formation enthalpies by 0.05 eV per atom and volumes by 1.5% on average. Its competing phases and elements may have used any of our builds. Put on one zero, their energies agreed within 0.13 meV per atom in nine of ten, but about one magnetic run in fifty ended in another state."}, "notes": ["A learned potential took the relaxation's first steps, and DFT finished it. No distortion of lower symmetry was looked for, except any that an order of spins or orbitals brings, so the crystal may be unstable against one.", "The values with spin–orbit coupling rest on a further run, with no atom moved. All the others leave it out.", "The hull is built from a list of measured and predicted phases of these elements, in the same method. Most of those were relaxed by a learned potential and then loosely by DFT, which in a few left the potential's cell as it was.", "In our tests the cohesive energies of 22 transition metals missed by 0.4 eV per atom on average, and a compound carries its elements' errors in proportion.", "The states at the Fermi level are averaged over about 0.1 eV.", "A label such as Hf1 counts that element's sites, in the structure's order.", "Our list of phases has no other structure of this formula, so none was compared.", "r²SCAN puts grey tin, the reference for Sn, about 0.1 eV per atom too far below white tin, the metal (against the real difference in Mehl et al., arXiv:2010.07168). So a metal's formation energy can be about 0.1 eV too high for each Sn atom, as our fit to measured intermetallics also finds, with a wide scatter. That changes its energy above the hull only where elemental Sn is a competing phase."], "structure": {"cell": {"a": 3.325, "c": 14.58}, "sites": [["Hf", "2g", 0, 0, 0.3359], ["Hf", "2h", "1/3", "2/3", 0.1689], ["In", "1a", 0, 0, 0], ["Sn", "1d", "1/3", "2/3", 0.5], ["C", "2i", "2/3", "1/3", 0.252]], "relaxed_in": "r²SCAN", "before_relaxation": {"source": "a calculated one from the Open Quantum Materials Database", "space_group": "P-6m2", "cell": {"a": 3.333, "c": 14.662}, "sites": [["Hf", "2g", 0, 0, 0.3354], ["Hf", "2h", "1/3", "2/3", 0.1692], ["In", "1a", 0, 0, 0], ["Sn", "1d", "1/3", "2/3", 0.5], ["C", "2i", "2/3", "1/3", 0.2517]]}}, "values": {"formation_energy_eV_per_atom": -0.83, "energy_above_hull_meV_per_atom": 0, "cohesive_energy_eV_per_atom": 6.62, "band_gap_eV": 0.0, "states_at_fermi_level_per_eV_per_atom": 0.31, "unenhanced_sommerfeld_coefficient_mJ_per_K2_per_mol_of_atoms": 0.73, "density_g_per_cm3": 11.55, "volume_Å3_per_atom": 17.45, "magnetic_order": "none", "formation_energy_with_spin_orbit_eV_per_atom": -0.832, "band_gap_with_spin_orbit_eV": 0.0, "states_at_fermi_level_with_spin_orbit_per_eV_per_atom": 0.31, "dimensions_of_bonding": 3, "is_polar": false, "nearest_neighbours_Å": {"Hf–C": 2.27, "Hf–Sn": 3.07, "Hf–In": 3.12}, "neighbours": {"Hf1": "3 C at 2.28 Å, 3 Sn at 3.07 Å and 9 Hf (3 at 3.10 and 6 at 3.33 Å)", "Hf2": "3 C at 2.27 Å, 9 Hf (3 at 3.10 and 6 at 3.33 Å) and 3 In at 3.12 Å", "In": "6 Hf at 3.12 Å and 6 In at 3.33 Å [anticuboctahedron]", "Sn": "6 Hf at 3.07 Å and 6 Sn at 3.33 Å [anticuboctahedron]", "C": "6 Hf (3 at 2.27 and 3 at 2.28 Å) [CHf₆ octahedron, angles 86 to 94°]"}, "lowest_mixture_of_other_formulas": [{"formula": "Hf2InC", "space_group": "P6_3/mmc", "share_of_atoms": 0.5, "formation_energy_eV_per_atom": -0.819, "structure_is_from": "the Materials Project"}, {"formula": "Hf2SnC", "space_group": "P6_3/mmc", "share_of_atoms": 0.5, "formation_energy_eV_per_atom": -0.833, "structure_is_from": "the Materials Project"}], "energy_above_that_mixture_meV_per_atom": -4}, "notes_on_the_results": {"notes": ["Through its 3 C, each Hf shares edges with 3 Hf, and corners with 9 Hf (Hf–C–Hf 94 to 180°). That count leaves out In and Sn.", "The formation energy is relative to hcp Hf, tetragonal In, grey Sn and graphite.", "No lower state came from starting with parallel spins."]}, "run_times": {"relaxation_and_ground_state": ["The learned potential PET-MAD, first guess at the structure, which DFT may not use (8 atoms): 14 s on 4 vCPUs (AMD EPYC).", "r²SCAN single point, 5 runs (8 atoms): from 10 s (363 k-points, light settings) to 24 s (900 k-points) on 4 vCPUs (AMD EPYC), summing to 78 s.", "r²SCAN relaxation (8 atoms, 363 k-points, 5 steps): 21 s on 4 vCPUs (AMD EPYC).", "r²SCAN relaxation (8 atoms, 900 k-points, 4 steps): 18 s on 16 vCPUs (AMD EPYC).", "r²SCAN single point with band energies (8 atoms, 432 k-points, bands at 150 k-points): 24 s on 4 vCPUs (AMD EPYC).", "r²SCAN single point with density of states (8 atoms, 162 k-points, 1,296-point k-mesh for the density of states): 15 s on 4 vCPUs (AMD EPYC).", "r²SCAN+SOC single point with density of states (8 atoms, 162 k-points, 1,296-point k-mesh for the density of states): 23 s on 16 vCPUs (AMD EPYC).", "Together these used 21 vCPU-minutes."]}}